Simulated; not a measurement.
{"formula": "LiSeF5", "space_group": "Cc", "property": "relaxed structure and formation energy", "method": {"name": "r²SCAN", "program": "dft", "known_error": "On oxides and halides in our tests, it missed measured formation enthalpies by 0.07 eV per atom and volumes by 1% on average. Its competing phases and elements may have used any of our builds. Put on one zero, their energies agreed within 0.13 meV per atom in nine of ten, but about one magnetic run in fifty ended in another state."}, "notes": ["The hull is built from a list of measured and predicted phases of these elements, in the same method. Most of those were relaxed by a learned potential and then loosely by DFT, which in a few left the potential's cell as it was.", "A label such as F1 counts that element's sites, in the structure's order.", "The formation energy is relative to bcc Li, trigonal Se and F₂ molecules.", "Our list of phases has no other structure of this formula, so none was compared.", "The gap of a halide in r²SCAN is typically 25 to 35% too narrow, by our tests."], "caution": "Some of these results are doubtful; see the notes after them.", "values": {"formation_energy_eV_per_atom": -2.179, "energy_above_hull_meV_per_atom": 14, "cohesive_energy_eV_per_atom": 3.39, "band_gap_eV": 6.01, "gap_is_direct": false, "least_direct_gap_eV": 6.06, "density_g_per_cm3": 3.06, "volume_Å3_per_atom": 14.01, "magnetic_order": "none", "dimensions_of_bonding": 3, "is_polar": true, "nearest_neighbours_Å": {"Se–F": 1.71, "Li–F": 1.86}, "neighbours": {"Li": "4 F (1 at 1.86, 2 at 1.87 and 1 at 1.88 Å) [LiF₄ tetrahedron, angles 101 to 116°]", "Se": "5 F at 1.71 to 1.88 Å", "F1, F2, F3 and F4": "1 Li at 1.86 to 1.88 Å and 1 Se at 1.86 to 1.88 Å", "F5": "1 Se at 1.71 Å"}, "lowest_mixture_of_other_formulas": [{"formula": "SeF4", "space_group": "P2_12_12_1", "share_of_atoms": 0.714, "formation_energy_eV_per_atom": -1.802, "structure_is_from": "the Materials Project"}, {"formula": "LiF", "space_group": "Fm-3m", "share_of_atoms": 0.286, "formation_energy_eV_per_atom": -3.171, "structure_is_from": "the Materials Project"}], "energy_above_that_mixture_meV_per_atom": 14}, "structure": {"cell": {"a": 8.837, "b": 6.774, "c": 7.077, "beta": 112.14}, "sites": [["Li", "4a", 0, 0.156, 0], ["Se", "4a", 0.224, 0.2759, 0.724], ["F", "4a", 0.0928, 0.3332, 0.8723], ["F", "4a", 0.1459, 0.0149, 0.6926], ["F", "4a", 0.3274, 0.4807, 0.3039], ["F", "4a", 0.3883, 0.2027, 0.6329], ["F", "4a", 0.3586, 0.1935, 0.9544]], "relaxed_in": "r²SCAN", "before_relaxation": {"source": "a calculated one from the Alexandria database", "space_group": "Cc", "cell": {"a": 8.577, "b": 6.862, "c": 8.045, "beta": 113.6}, "sites": [["Li", "4a", 0, 0.1533, 0], ["Se", "4a", 0.2292, 0.2671, 0.7316], ["F", "4a", 0.1193, 0.3085, 0.8927], ["F", "4a", 0.1501, 0.0062, 0.6939], ["F", "4a", 0.3372, 0.487, 0.3007], ["F", "4a", 0.3689, 0.2098, 0.6056], ["F", "4a", 0.3978, 0.1752, 0.9225]]}}, "notes_on_the_results": {"notes": ["DFT reaches this structure both by itself and after a learned potential has taken the relaxation's first steps. No distortion of lower symmetry was looked for, except any that an order of spins or orbitals brings, so the crystal may be unstable against one.", "The crystal's relaxation moved far from the starting structure.", "Through its 4 F, Li shares corners with 4 Se. Through its 5 F, Se shares corners with 4 Li.", "No moments survive from a start with parallel spins.", "The band gap is indirect, from Γ to the zone-boundary point k = (0.5, 0.5, −0.5). The least direct gap lies at the zone-boundary point k = (0.5, 0.5, −0.5). Here k is in the reciprocal axes of the conventional cell."]}, "run_times": {"relaxation_and_ground_state": ["The learned potential PET-MAD, first guess at the structure, which DFT may not use (14 atoms): 16 s on 4 vCPUs (AMD EPYC).", "r²SCAN single point, 3 runs (14 atoms): from 22 s (192 k-points) to 30 s (48 k-points, spin-polarised) on 4 vCPUs, summing to 78 s.", "r²SCAN relaxation, 3 runs (14 atoms): from 15 s (36 k-points, 2 steps) to 36 s (48 k-points, 9 steps) on 4 vCPUs, summing to 69 s.", "r²SCAN single point with band energies (14 atoms, 48 k-points, bands at 105 k-points): 7 s on 16 vCPUs (AMD EPYC).", "r²SCAN single point with band energies (14 atoms, 48 k-points, bands at 50 k-points): 25 s on 4 vCPUs (Intel Xeon).", "Together these used 14 vCPU-minutes."]}}